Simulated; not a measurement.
{"material": "amorphous ZrSiO₄", "defect": "V in place of Zr", "method": "These results are calculated by density functional theory, in the hybrid HSE06 unless a key names another functional. The film is modelled by 6 periodic cells, with no surface, which were chosen from 8 for a low energy, a wide gap and few dangling bonds. First the learned potential PET-MAD-S 1.6 quenched them from the melt at about 70 K/ps, with springs to keep hot anions from pairing. r²SCAN then aged each by keeping whichever of over 100 local disturbances lowered it, and r²SCAN+rVV10 relaxed it to zero stress. Plain r²SCAN then relaxed its atoms once more. Each site is a random Zr atom of a cell. The film only relaxes about the defect, and isn't melted or annealed with it, so an impurity that was there during growth may be bonded otherwise. Our plane-wave PAW DFT code relaxed each charge at fixed volume and spin, first in r²SCAN (500 eV) from distorted starts and from the neighbouring charges' structures, and then in HSE06 (450 eV) from the best of those, at Γ. Spin–orbit coupling and zero-point motion are left out. Charged cells have Kumagai and Oba's correction, and vertical levels that of Gake et al., both in our own code, with the film's dielectric constants from perturbation theory in r²SCAN, at Γ in one to three of its cells.", "known_error": "In our tests, mostly on vacancies, H and main-group guests in oxides and nitrides, a site's thermodynamic level in HSE06 moved by 0.05 eV in VASP at the same structures (root mean square), by 0.2 in a cell four times as large, and by 0.2 with 60% more starts, which moved a mean of six sites by 0.1. Most hardly moved, and a few by 1 eV or more. Those starts moved HSE06's vertical levels by 0.4 eV, and formation energies in both HSE06 and r²SCAN by 0.2, apart from two sites in Si₃N₄. Where we compared them, HSE06's gaps of such cells lay from about 1.5 eV under measured ones (SiO₂ and AlN) to about 1 over (Nb₂O₅), so whether a level near an edge is in a real film's gap isn't settled.", "check_against_measurements": "In HSE06, eleven vertical levels in amorphous oxides were 0.9 eV from measured absorption, photoemission and detrapping energies (root mean square), which misses our bar of 0.6, though an absorption also has the attraction that these leave out. The error in a change was 1.2 eV, against 2.1 for predicting none. HSE06's thermodynamic levels in two silicate glasses failed against redox potentials in melts: under 80% of pairs were in order, and changes were worse than predicting none. A melt compensates each charge and these cells don't, and the errors follow the defect's charge, by about 1 eV for each unit.", "definitions": "A level is the Fermi level at which two relaxed charges are equal in energy, whatever barrier lies between them. A vertical level keeps the atoms of its first charge, and has no attraction between electron and hole. Each method's edges are its own highest filled and lowest empty levels of the same cell with nothing added. They can be tail states, and they and the film's own traps can lie on the miscoordinated atoms that a fast quench leaves. U is the level at which a charge gains an electron less that at which it loses one. It is given only at sites where every carrier is on or beside the defect, and the spin on the V changes in both steps with no bond between anions made or broken, so its mean needn't be the difference of the mean levels. A carrier counts as spread if under about half of it lies in a sphere of 15 atoms' volume. So small a cell can't hold a shallow, hydrogen-like state. A state with no unpaired electron is spin-restricted. Each method has its own state of each charge, which is the lowest that it found, except that one with a spread carrier has to be 0.7 eV lower to count, and one with a carrier trapped elsewhere 0.5 eV. Charges that weren't tried can be lower, as the film itself can trap further carriers. A bond is any contact within 0.45 Å of the covalent radii's sum that no third atom bridges at over 80°. Formation energies have the Fermi level at the method's own valence edge, and exchange atoms with bcc V and ω-Zr. They leave out what the glass itself gained, where undoing the defect shows a gain. If the V held all the change, its formal valence would be the charge plus 4. An atom's spin or share is that in its Voronoi cell.", "charges_tried": ["+1", "0", "−1", "−2"], "site": "3 of 6", "place_angstrom": [4.66, 0.03, 7.9], "bonds_of_the_Zr_that_was_there_in_r2scan": "O at 2.03, O at 2.05, O at 2.09, O at 2.13, O at 2.17, O at 2.17 Å", "the_host_cells_atoms_by_number_of_bonds_in_r2scan": {"O": {"2": 35, "3": 36, "4": 1}, "Si": {"4": 18}, "Zr": {"5": 2, "6": 12, "7": 4}}, "structure_before_relaxing_made_from_the_r2scan_host": {"lattice_angstrom": [[10.848, -0.002, -0.094], [0.002, 11.508, -0.171], [-0.094, -0.176, 11.243]], "positions_angstrom": {"O1": [0.78, 3.13, 5.16], "O2": [8.02, 4.83, 6.69], "O3": [3.99, 6.51, 6.01], "O4": [7.89, 0.67, 5.81], "O5": [2.69, 11.34, 8.39], "O6": [3.62, 6.67, 0.74], "O7": [9.21, 7.22, 9.17], "O8": [5.0, 9.96, 8.96], "O9": [8.06, 8.43, 2.76], "O10": [6.27, 6.5, 0.48], "O11": [8.39, 2.78, 8.98], "O12": [2.01, 3.77, 9.98], "O13": [9.93, 1.72, 6.6], "O14": [1.41, 6.09, 8.55], "O15": [4.26, 0.64, 5.85], "O16": [6.31, 8.15, 7.55], "O17": [3.59, 4.4, 3.79], "O18": [5.92, 10.49, 6.37], "O19": [2.33, 8.51, 7.72], "O20": [8.98, 3.4, 0.19], "O21": [10.34, 4.21, 2.33], "O22": [10.35, 4.62, 9.74], "O23": [9.97, 0.84, 4.06], "O24": [1.38, 7.99, 1.55], "O25": [10.65, 4.18, 7.25], "O26": [-0.04, 9.41, 8.21], "O27": [10.43, 7.43, 3.07], "O28": [1.72, 0.41, 10.93], "O29": [10.73, 1.99, 9.95], "O30": [5.35, 2.07, 4.16], "O31": [4.7, 7.31, 9.29], "O32": [9.02, 5.8, 1.0], "O33": [6.46, 0.85, 8.43], "O34": [1.26, 10.71, 3.89], "O35": [2.81, 1.86, 3.83], "O36": [6.04, 3.16, 10.44], "O37": [8.55, 5.71, 4.28], "O38": [10.49, 9.04, 5.04], "O39": [7.59, 8.79, 5.36], "O40": [4.85, 2.76, 1.59], "O41": [5.09, 6.25, 2.82], "O42": [9.86, 6.91, 6.44], "O43": [4.05, 2.05, 8.38], "O44": [5.1, 8.67, 1.5], "O45": [7.59, 5.12, 9.41], "O46": [1.25, 6.22, -0.11], "O47": [9.02, -0.09, 9.77], "O48": [3.81, 4.74, 8.21], "O49": [2.45, 8.43, 10.49], "O50": [1.62, 5.68, 3.09], "O51": [8.16, 10.02, 7.68], "O52": [7.44, 3.96, 2.23], "O53": [3.29, 8.52, 3.32], "O54": [0.8, 0.64, 2.0], "O55": [7.84, 10.41, 0.95], "O56": [4.06, 1.56, -0.35], "O57": [8.59, 3.05, 4.76], "O58": [6.32, 4.44, 4.81], "O59": [9.15, 1.08, 1.29], "O60": [1.45, 2.14, 7.64], "O61": [3.57, 10.86, 1.86], "O62": [10.12, 10.1, 2.32], "O63": [6.59, 1.1, 0.5], "O64": [7.26, 12.07, 2.9], "O65": [7.05, 8.5, 10.0], "O66": [6.07, 3.52, 7.81], "O67": [5.33, 10.14, 3.67], "O68": [1.95, 2.95, 1.56], "O69": [1.73, 7.52, 5.07], "O70": [9.23, 8.39, 0.35], "O71": [3.9, 3.2, 6.08], "O72": [0.03, 9.95, 10.64], "Si73": [4.3, 9.6, 2.57], "Si74": [7.0, 9.33, 6.71], "Si75": [9.64, 3.15, 10.04], "Si76": [2.3, 7.48, 0.33], "Si77": [6.91, 3.65, 9.17], "Si78": [5.07, 7.05, 1.38], "Si79": [0.38, 2.84, 6.69], "Si80": [5.72, 8.52, 9.04], "Si81": [8.79, 9.31, 1.65], "Si82": [0.07, 11.42, 3.08], "Si83": [4.45, 3.42, 7.59], "Si84": [8.87, 4.24, 1.58], "Si85": [7.67, 0.48, 1.53], "Si86": [1.13, 5.06, 9.76], "Si87": [9.09, 1.59, 5.17], "Si88": [3.94, 2.0, 4.99], "Si89": [7.89, 4.5, 5.12], "Si90": [5.47, 2.21, 0.18], "Zr91": [10.52, 0.35, 11.28], "Zr92": [8.9, 7.65, 4.44], "Zr93": [1.15, 8.77, 3.56], "Zr94": [3.38, 6.45, 4.18], "Zr95": [7.85, 6.7, 10.78], "Zr96": [2.25, 1.83, 9.44], "Zr97": [9.21, 9.27, 9.5], "Zr98": [0.13, 6.18, 1.83], "Zr99": [3.42, 6.66, 7.9], "Zr100": [1.64, 3.61, 3.38], "Zr101": [9.36, 5.58, 7.84], "Zr102": [8.28, 0.62, 8.04], "Zr103": [1.72, 9.8, 9.26], "Zr104": [5.54, 4.06, 3.07], "Zr105": [2.9, 1.21, 1.49], "Zr106": [0.54, 8.17, 6.65], "Zr107": [6.13, 11.68, 4.51], "V108": [4.66, 0.03, 7.9]}}, "gap_in_hse06_ev": 5.61, "gap_in_r2scan_ev": 4.39, "levels": [{"charges": "+1/0", "above_valence_edge_in_hse06_ev": 2.04, "below_conduction_edge_in_hse06_ev": 3.57, "above_valence_edge_in_r2scan_ev": 1.65}, {"charges": "0/−1", "above_valence_edge_in_hse06_ev": 2.94, "below_conduction_edge_in_hse06_ev": 2.67, "above_valence_edge_in_r2scan_ev": 2.53}, {"charges": "−1/−2", "above_valence_edge_in_hse06_ev": 4.4, "below_conduction_edge_in_hse06_ev": 1.21, "above_valence_edge_in_r2scan_ev": 3.67}], "vertical_levels": [{"from_charge": "+1", "to_charge": "0", "above_valence_edge_in_hse06_ev": 3.51, "below_conduction_edge_in_hse06_ev": 2.1}, {"from_charge": "0", "to_charge": "+1", "above_valence_edge_in_hse06_ev": 0.21, "below_conduction_edge_in_hse06_ev": 5.4}, {"from_charge": "0", "to_charge": "−1", "above_valence_edge_in_hse06_ev": 4.6, "below_conduction_edge_in_hse06_ev": 1.01}, {"from_charge": "−1", "to_charge": "0", "above_valence_edge_in_hse06_ev": 1.56, "below_conduction_edge_in_hse06_ev": 4.05}, {"from_charge": "−1", "to_charge": "−2", "above_valence_edge_in_hse06_ev": 6.21, "below_conduction_edge_in_hse06_ev": -0.6, "notes_on_hse06": ["Here it lies within the conduction band."]}, {"from_charge": "−2", "to_charge": "−1", "above_valence_edge_in_hse06_ev": 3.05, "below_conduction_edge_in_hse06_ev": 2.55}], "u_by_charge_in_hse06_ev": {"0": 0.91, "−1": 1.46}, "states_in_hse06": [{"charge": "+1", "unpaired_electrons": 0, "lowest_of_the_charges_tried_at_fermi_levels": "below 2.04 eV", "formation_energy_in_r2scan_ev": 2.53, "correction_included_in_hse06_ev": 0.03, "bonds_of_the_added_V": "O at 1.63, O at 1.70, O at 1.80, O at 1.96, O at 2.05 Å", "unpaired_electrons_tried_in_either_method": [0], "starts": {"HSE06": 1, "r²SCAN": 9}, "largest_force_ev_per_angstrom": 0.021, "relaxed_positions_of_atoms_that_moved_over_0.15_angstrom": {"O3": [3.87, 6.25, 6.04], "O4": [7.96, 0.8, 5.56], "O5": [3.55, 10.91, 7.65], "O6": [3.51, 6.85, 0.6], "O7": [9.18, 7.18, 9.32], "O8": [4.38, 9.52, 9.95], "O9": [8.08, 8.9, 3.43], "O12": [1.97, 3.7, 10.17], "O13": [10.0, 1.75, 6.43], "O14": [1.53, 5.97, 8.72], "O15": [4.45, 1.01, 5.78], "O16": [5.74, 9.09, 7.84], "O17": [3.58, 4.19, 3.89], "O18": [5.96, 10.62, 5.92], "O19": [2.6, 8.29, 7.75], "O20": [9.11, 3.2, 0.22], "O23": [10.04, 1.13, 3.77], "O24": [1.24, 7.97, 1.71], "O26": [0.25, 9.39, 8.28], "O27": [10.4, 7.54, 3.38], "O28": [1.65, -0.02, 10.07], "O30": [5.44, 2.39, 4.07], "O31": [4.93, 7.07, 9.17], "O32": [9.03, 5.63, 0.86], "O33": [6.36, 0.61, 8.13], "O34": [1.22, 10.88, 3.84], "O37": [8.72, 5.88, 4.34], "O38": [10.6, 9.12, 5.29], "O39": [7.22, 8.14, 5.87], "O41": [4.82, 6.19, 2.73], "O42": [9.95, 7.01, 6.72], "O43": [4.08, 1.84, 8.27], "O46": [1.08, 6.14, 0.07], "O47": [9.25, -0.07, 9.26], "O48": [3.91, 4.5, 8.48], "O49": [1.88, 8.38, 10.5], "O51": [8.15, 10.07, 7.32], "O54": [0.81, 0.54, 1.73], "O55": [7.64, 10.21, 1.18], "O56": [3.87, 1.58, -0.28], "O57": [8.64, 3.24, 4.73], "O58": [6.41, 4.71, 4.6], "O59": [9.04, 0.76, 0.83], "O61": [3.25, 10.73, 1.61], "O63": [6.39, 0.86, 0.37], "O64": [7.32, 12.31, 2.7], "O66": [6.16, 3.37, 7.85], "O67": [5.08, 10.64, 3.35], "O70": [9.04, 8.0, 1.08], "O71": [3.98, 3.36, 6.17], "O72": [-0.72, 9.69, 10.83], "Si73": [4.14, 9.69, 2.47], "Si74": [6.76, 9.42, 6.67], "Si76": [2.05, 7.48, 0.39], "Si80": [5.53, 8.56, 9.35], "Si81": [8.69, 9.3, 2.0], "Si82": [0.07, 11.51, 2.91], "Si83": [4.54, 3.31, 7.67], "Si85": [7.58, 0.32, 1.35], "Si86": [1.11, 5.01, 9.94], "Si87": [9.17, 1.75, 4.99], "Si88": [3.96, 2.69, 4.71], "Si89": [7.94, 4.69, 5.09], "Si90": [5.37, 2.1, 0.15], "Zr91": [10.52, 0.08, 11.01], "Zr92": [8.93, 7.79, 4.86], "Zr93": [1.1, 8.91, 3.68], "Zr97": [9.32, 9.25, 9.05], "Zr98": [-0.16, 6.38, 2.0], "Zr99": [3.52, 6.39, 7.98], "Zr100": [1.47, 3.67, 3.29], "Zr102": [8.27, 0.64, 7.75], "Zr103": [2.54, 9.71, 9.24], "Zr104": [5.69, 4.19, 2.89], "Zr105": [2.97, 1.26, 1.75], "Zr106": [0.75, 8.14, 6.8], "Zr107": [6.16, 11.95, 4.24], "V108": [4.8, 0.3, 7.29]}}, {"charge": "0", "unpaired_electrons": 1, "carriers": "on or beside the defect", "lowest_of_the_charges_tried_at_fermi_levels": "above 2.04 eV and below 2.94 eV", "formation_energy_in_r2scan_ev": 4.19, "bonds_of_the_added_V": "O at 1.67, O at 1.79, O at 1.87, O at 1.93, O at 2.48 Å", "atoms_with_most_spin": [{"atom": "V108", "spin": 0.99}], "other_minima": [{"uncorrected_energy_over_this_in_hse06_ev": 0.18, "unpaired_electrons": 1}], "unpaired_electrons_tried_in_either_method": [1], "starts": {"HSE06": 2, "r²SCAN": 13}, "largest_force_ev_per_angstrom": 0.031, "relaxed_positions_of_atoms_that_moved_over_0.15_angstrom": {"O3": [3.81, 6.28, 5.93], "O4": [7.86, 0.89, 5.56], "O5": [3.23, 11.12, 7.94], "O6": [3.54, 6.92, 0.72], "O8": [4.38, 9.49, 9.84], "O9": [8.03, 8.8, 3.38], "O10": [6.19, 6.79, 0.42], "O12": [2.01, 3.62, 10.1], "O13": [9.96, 1.73, 6.43], "O14": [1.55, 5.93, 8.72], "O15": [4.51, 0.73, 5.84], "O16": [5.66, 9.52, 7.64], "O18": [6.3, 10.17, 5.26], "O19": [2.58, 8.33, 7.71], "O20": [9.03, 3.21, 0.24], "O23": [9.96, 1.09, 3.79], "O24": [1.19, 7.95, 1.66], "O26": [0.23, 9.39, 8.24], "O27": [10.36, 7.51, 3.35], "O28": [1.56, -0.07, 10.16], "O30": [5.45, 2.28, 4.18], "O31": [5.07, 7.2, 8.77], "O32": [8.94, 5.64, 0.84], "O33": [6.38, 0.61, 8.14], "O34": [1.19, 10.9, 3.79], "O36": [6.01, 3.0, 10.47], "O37": [8.64, 5.86, 4.32], "O38": [10.54, 9.13, 5.24], "O39": [7.4, 7.94, 6.18], "O42": [10.08, 6.92, 6.63], "O44": [5.08, 8.84, 1.63], "O46": [1.16, 6.03, 0.09], "O47": [9.24, -0.06, 9.23], "O48": [3.94, 4.61, 8.41], "O49": [1.87, 8.23, 10.44], "O51": [8.17, 10.15, 7.21], "O53": [3.17, 8.75, 3.28], "O54": [0.72, 0.58, 1.73], "O55": [7.61, 10.14, 1.13], "O56": [3.84, 1.53, -0.22], "O57": [8.66, 3.25, 4.69], "O58": [6.37, 4.64, 4.72], "O59": [8.98, 0.74, 0.78], "O61": [2.96, 10.61, 1.28], "O63": [6.35, 0.81, 0.34], "O64": [7.32, 12.2, 2.65], "O65": [7.09, 8.62, 9.71], "O66": [6.17, 3.4, 7.87], "O67": [4.63, 11.14, 2.97], "O68": [1.98, 2.77, 1.7], "O69": [1.79, 7.67, 5.03], "O70": [9.05, 8.0, 1.02], "O72": [-0.77, 9.67, 10.78], "Si73": [3.95, 9.82, 2.29], "Si74": [6.86, 9.39, 6.53], "Si76": [2.05, 7.41, 0.4], "Si78": [4.99, 7.25, 1.38], "Si80": [5.57, 8.71, 9.09], "Si81": [8.66, 9.25, 1.98], "Si82": [0.01, 11.52, 2.9], "Si83": [4.55, 3.36, 7.68], "Si85": [7.55, 0.26, 1.28], "Si86": [1.15, 4.95, 9.92], "Si87": [9.11, 1.76, 4.99], "Si88": [4.07, 2.11, 5.04], "Si89": [7.93, 4.66, 5.11], "Si90": [5.34, 2.08, 0.18], "Zr91": [10.5, 0.06, 11.02], "Zr92": [8.91, 7.74, 4.84], "Zr93": [1.04, 8.91, 3.61], "Zr97": [9.26, 9.28, 9.0], "Zr98": [-0.2, 6.34, 1.97], "Zr99": [3.5, 6.46, 7.86], "Zr102": [8.28, 0.68, 7.72], "Zr103": [2.45, 9.68, 9.28], "Zr105": [3.04, 1.14, 1.88], "Zr106": [0.74, 8.2, 6.73], "Zr107": [6.17, 11.79, 4.15], "V108": [4.69, 0.29, 7.65]}}, {"charge": "−1", "unpaired_electrons": 2, "carriers": "on or beside the defect", "lowest_of_the_charges_tried_at_fermi_levels": "above 2.94 eV and below 4.40 eV", "formation_energy_in_r2scan_ev": 6.72, "correction_included_in_hse06_ev": 0.25, "bonds_of_the_added_V": "O at 1.94, O at 1.99, O at 2.06, O at 2.09, O at 2.13, O at 2.14 Å", "atoms_with_most_spin": [{"atom": "V108", "spin": 1.85}], "other_minima": [{"uncorrected_energy_over_this_in_hse06_ev": 0.14, "unpaired_electrons": 2}], "unpaired_electrons_tried_in_either_method": [0, 2], "starts": {"HSE06": 2, "r²SCAN": 28}, "largest_force_ev_per_angstrom": 0.021, "relaxed_positions_of_atoms_that_moved_over_0.15_angstrom": {"O55": [7.63, 10.41, 1.09], "O70": [9.14, 8.51, 0.27], "Zr96": [2.35, 1.72, 9.37]}}, {"charge": "−2", "unpaired_electrons": 3, "carriers": "on or beside the defect", "lowest_of_the_charges_tried_at_fermi_levels": "above 4.40 eV", "formation_energy_in_r2scan_ev": 10.39, "correction_included_in_hse06_ev": 0.68, "bonds_of_the_added_V": "O at 2.02, O at 2.11, O at 2.17, O at 2.21, O at 2.25, O at 2.54 Å", "atoms_with_most_spin": [{"atom": "V108", "spin": 2.71}], "unpaired_electrons_tried_in_either_method": [1, 3], "starts": {"HSE06": 1, "r²SCAN": 17}, "largest_force_ev_per_angstrom": 0.023, "relaxed_positions_of_atoms_that_moved_over_0.15_angstrom": {"O2": [8.18, 4.86, 6.76], "O3": [3.75, 6.38, 5.97], "O4": [7.89, 0.88, 5.87], "O5": [2.48, 11.28, 8.35], "O6": [3.58, 6.54, 0.96], "O8": [4.37, 9.79, 9.34], "O9": [7.92, 8.52, 2.76], "O12": [1.98, 3.54, 10.13], "O14": [1.5, 5.87, 8.78], "O15": [4.63, 0.46, 5.82], "O16": [5.89, 9.22, 7.41], "O18": [7.27, 9.81, 5.21], "O19": [2.4, 8.31, 7.66], "O21": [10.16, 4.26, 2.32], "O25": [10.69, 4.07, 7.4], "O26": [0.15, 9.36, 8.22], "O28": [1.74, 0.58, 11.02], "O29": [10.59, 1.9, 9.94], "O30": [5.5, 2.08, 4.14], "O31": [4.88, 7.21, 8.83], "O33": [6.52, 0.4, 8.24], "O34": [1.1, 10.72, 3.9], "O35": [2.96, 1.78, 3.92], "O37": [8.6, 5.85, 4.34], "O38": [10.29, 9.03, 5.01], "O39": [7.89, 7.68, 6.37], "O41": [5.14, 6.39, 2.93], "O42": [10.47, 6.69, 6.55], "O43": [4.18, 1.88, 8.42], "O46": [1.24, 5.94, 0.1], "O47": [9.04, -0.24, 9.83], "O48": [3.84, 4.53, 8.2], "O49": [2.46, 8.02, 10.44], "O50": [1.56, 5.65, 3.25], "O51": [8.44, 9.96, 7.59], "O52": [7.35, 4.1, 2.21], "O53": [3.19, 8.59, 3.19], "O55": [7.62, 10.46, 0.99], "O57": [8.72, 3.19, 4.79], "O58": [6.43, 4.53, 4.88], "O61": [3.41, 10.86, 1.7], "O63": [6.6, 1.25, 0.52], "O65": [6.93, 8.51, 9.74], "O67": [5.22, 10.3, 3.46], "O68": [1.9, 2.97, 1.78], "O69": [1.75, 7.75, 4.95], "O70": [9.06, 8.53, 0.29], "O71": [4.01, 3.01, 6.09], "O72": [0.25, 9.91, 10.6], "Si73": [4.19, 9.66, 2.43], "Si74": [7.34, 9.15, 6.68], "Si76": [2.25, 7.26, 0.4], "Si80": [5.5, 8.7, 8.95], "Si81": [8.63, 9.38, 1.62], "Si83": [4.52, 3.23, 7.6], "Si84": [8.75, 4.34, 1.51], "Si86": [1.13, 4.84, 9.94], "Si88": [4.16, 1.8, 5.02], "Si89": [7.99, 4.62, 5.18], "Zr92": [8.71, 7.83, 4.47], "Zr93": [1.02, 8.81, 3.45], "Zr95": [7.74, 6.81, 10.66], "Zr96": [2.4, 1.68, 9.38], "Zr97": [9.44, 9.27, 9.43], "Zr98": [0.03, 6.1, 1.97], "Zr99": [3.35, 6.43, 7.9], "Zr100": [1.85, 3.6, 3.58], "Zr101": [9.54, 5.61, 7.87], "Zr103": [2.05, 9.6, 9.23], "Zr104": [5.58, 4.01, 3.22], "Zr106": [0.61, 8.3, 6.56], "Zr107": [6.35, 11.52, 4.45], "V108": [4.59, -0.14, 7.98]}}]}